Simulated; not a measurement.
{"formula": "LaYC4", "space_group": "C2/m", "property": "orbital make-up of the electronic states", "method": {"name": "r²SCAN, with Löwdin's projections of the states", "program": "our DFT code", "known_error": "In our tests on 61 crystals, our DFT code and VASP agreed within 0.05 eV on a centre and 1 point on a share nine times in ten, but another choice of orbitals often changes a share by 10 to 60% of itself, and typically moves a centre by 0.1 eV, or by 0.3 for an early metal's d and 0.7 for a metal's p."}, "notes": ["Our DFT code projects the states on free atoms' orbitals, made orthogonal by Löwdin's method, and our own script averages over energy, so counts and shares are approximate.", "A shell's centre is the mean energy of the middle 80% of its filled states, over all its element's atoms, and its marks are the means around their 10% and 90% points. Its count includes its share of the bonds, so a formally empty shell has one too.", "Energies are from the Fermi level, and states are counted down to −12 eV, or −17 for La 5d, Y 4d and C 2p. A shell may have gaps between its marks, so its centre is a mean and needn't be a level. Weight in a distant band can pull a mark far out, and the centre too.", "Densities of states are of both spins, and are converged to about 5%, except beside narrow peaks and in dips. Those at the Fermi level are averaged over about 0.1 eV, so beside a steep edge they take in its tail.", "The rest of the states lies in shells that aren't named, such as most elements' outer s, or in no orbital, as between the atoms. Most metals' empty p shells aren't projected on, so their neighbours' counts and shares take in part of that weight.", "The d shells of La and Y are wide enough to take in part of the neighbours' states, so their weight in the filled states and at the Fermi level can be too high.", "The f shell of La is empty in the free atom, so its count is mixed in from other states, and its weight in the filled states and at the Fermi level depends much on the projection."], "structure": {"cell": {"a": 7.534, "b": 3.793, "c": 7.35, "beta": 117.95}, "sites": [["La", "2a", 0, 0, 0], ["Y", "2d", 0, 0.5, 0.5], ["C", "4i", 0.1914, 0, 0.7788], ["C", "4i", 0.2962, 0, 0.6816]], "relaxed_in": "r²SCAN", "starting_structure": "a calculated one from the Alexandria database"}, "values": {"filled_shells": {"La 5d": {"electrons_per_atom": 1.8, "centre_eV": -3.87, "lower_mark_eV": -9.1, "upper_mark_eV": -0.4}, "La 4f": {"electrons_per_atom": 0.2, "centre_eV": -2.77, "lower_mark_eV": -6.0, "upper_mark_eV": -0.2}, "Y 4d": {"electrons_per_atom": 1.7, "centre_eV": -3.99, "lower_mark_eV": -9.2, "upper_mark_eV": -0.5}, "C 2p": {"electrons_per_atom": 3.0, "centre_eV": -4.75, "lower_mark_eV": -9.6, "upper_mark_eV": -2.6}}, "states_at_the_fermi_level_per_eV_per_atom": 0.29, "mean_states_per_eV_per_atom_in_ranges_from_the_fermi_level": {"−1.5 to 0 eV": 0.18, "−0.3 to 0 eV": 0.27, "0 to 0.3 eV": 0.31, "0 to 1.5 eV": 0.39}, "shares_at_the_fermi_level_percent": {"C 2p": 36, "La 5d": 30, "Y 4d": 24, "La 4f": 7, "the rest": 4}, "states_at_the_fermi_level_per_eV_per_atom_of_its_element": {"La 5d": 0.52, "La 4f": 0.12, "Y 4d": 0.43, "C 2p": 0.16}}, "ground_state": {"method": "r²SCAN", "program": "our DFT code", "energy_above_hull_meV_per_atom": 38, "magnetic_order": "none"}, "notes_on_the_results": {"notes": ["Within 1.5 eV of the Fermi level the density of states, per eV and atom and averaged over about 0.1 eV, is highest (0.54) at the upper end of that range. Within 1.5 eV of the Fermi level it is lowest (0.099) at the lower end of that range."]}, "run_times": {"this_property": ["Our DFT code, r²SCAN single point with density of states (6 atoms, 11×11×11 k-mesh, 20×20×20 k-mesh for the density of states): 32 s on 16 vCPUs (AMD EPYC)."]}}